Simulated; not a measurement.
{"formula": "CeMgPa2O8", "space_group": "I-4m2", "property": "spin–orbit splittings at the band edges", "method": {"name": "r²SCAN with spin–orbit coupling", "program": "dft", "known_error": "In our tests on 11 semiconductors with no atom heavier than tellurium, r²SCAN's split-off energies were typically 5% under the measured ones (in Carrier and Wei, arXiv:cond-mat/0403409), while its gaps are usually too narrow, and its spin splittings have had only one test against measurement (Sakano et al., arXiv:1205.3005)."}, "notes": ["The bands, and so the gap, were made self-consistent with spin–orbit coupling, with no atom moved.", "The remaining notes are on the crystal's structure and ground state.", "Few compounds of Pa have been made, so a missing competing phase is likelier than usual.", "Where empty 5f levels set the gap, that in r²SCAN can be far narrower than a hybrid functional's, and we haven't tested it against measurement."], "values": {"r²SCAN_gap_without_the_coupling_eV": 2.31, "r²SCAN_gap_with_the_coupling_eV": 2.23, "valence_top_at": "Γ", "conduction_bottom_at": "Γ", "valence_spin_splitting_meV": 0, "valence_spin_splitting_coefficient_α_eV_Å": "under 0.05", "conduction_spin_splitting_meV": 0, "conduction_spin_splitting_coefficient_α_eV_Å": "under 0.05"}, "structure": {"cell": {"a": 5.328, "c": 10.637}, "sites": [["Ce", "2a", 0, 0, 0], ["Mg", "2c", 0, 0.5, 0.25], ["Pa", "2b", 0, 0, 0.5], ["Pa", "2d", 0, 0.5, 0.75], ["O", "16j", 0.2427, 0.2489, 0.6255]], "relaxed_in": "r²SCAN", "starting_structure": "a calculated one from the Alexandria database"}, "ground_state": {"method": "r²SCAN", "program": "dft", "energy_above_hull_meV_per_atom": 2, "magnetic_order": "none"}, "notes_on_the_results": {"notes": ["Without the coupling, neither edge is a threefold level that lies clear of the other bands, so no split-off energy is given.", "Spins at the valence edge: the band's two branches lie within 1 meV of each other. Near Γ they have no splitting that is linear in k, or one with a coefficient under 0.05 eV Å.", "Spins at the conduction edge: the band's two branches lie within 1 meV of each other. Near Γ they have no splitting that is linear in k, or one with a coefficient under 0.05 eV Å."]}, "run_times": {"this_property": ["r²SCAN+SOC single point with band energies (12 atoms, 75 k-points, with a search for the band edges over many further k-points): 24 s on 16 vCPUs (Intel Xeon)."]}}